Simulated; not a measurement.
{"formula": "C16H11ClO2", "space_group": "P-1", "property": "orbital make-up of the electronic states", "method": {"name": "r²SCAN+rVV10, with Löwdin's projections of the states", "program": "our DFT code", "known_error": "In our tests on 61 crystals, our DFT code and VASP agreed within 0.05 eV on a centre and 1 point on a share nine times in ten, but another choice of orbitals often changes a share by 10 to 60% of itself, and typically moves a centre by 0.1 eV, or by 0.3 for an early metal's d and 0.7 for a metal's p."}, "notes": ["Our DFT code projects the states on free atoms' orbitals, made orthogonal by Löwdin's method, and our own script averages over energy, so counts and shares are approximate.", "A shell's centre is the mean energy of the middle 80% of its filled states, over all its element's atoms, and its marks are the means around their 10% and 90% points. Its count includes its share of the bonds, so a formally empty shell has one too.", "What a shell has below the lowest energy that is counted, as in the 2s bands of N, O and F, is left out, so its count can be short.", "Energies are from the valence-band top, and states are counted down to −12 eV. A shell may have gaps between its marks, so its centre is a mean and needn't be a level. Weight in a distant band can pull a mark far out, and the centre too.", "The shares of the highest filled and the lowest empty state are means over any states that are degenerate with them. Those within 0.3 eV can differ, since a flatter band nearby can outweigh that state.", "The rest of the states lies in shells that aren't named, such as most elements' outer s, or in no orbital, as between the atoms.", "The remaining notes are on the crystal's structure and ground state.", "In a crystal of molecules, the gap in r²SCAN+rVV10 was typically 35 to 45% narrower than by G₀W₀ in our tests."], "values": {"filled_shells": {"C 2p": {"electrons_per_atom": 2.7, "centre_eV": -4.88, "lower_mark_eV": -9.4, "upper_mark_eV": -1.0}, "H 1s": {"electrons_per_atom": 0.7, "centre_eV": -5.69, "lower_mark_eV": -9.7, "upper_mark_eV": -3.2}, "O 2p": {"electrons_per_atom": 4.5, "centre_eV": -4.39, "lower_mark_eV": -9.2, "upper_mark_eV": -1.3}, "Cl 3p": {"electrons_per_atom": 5.1, "centre_eV": -3.23, "lower_mark_eV": -6.4, "upper_mark_eV": -1.4}}, "shares_within_0.3_eV_of_the_valence_band_top_percent": {"C 2p": 82, "O 2p": 13, "Cl 3p": 2, "H 1s": 2, "the rest": 1}, "shares_within_0.3_eV_of_the_conduction_band_bottom_percent": {"C 2p": 80, "O 2p": 15, "H 1s": 1, "the rest": 4}, "shares_of_the_highest_filled_state_percent": {"C 2p": 85, "O 2p": 11, "H 1s": 2, "the rest": 1}, "shares_of_the_lowest_empty_state_percent": {"C 2p": 81, "O 2p": 14, "H 1s": 1, "the rest": 4}}, "structure": {"cell": {"a": 7.073, "b": 7.921, "c": 10.58, "alpha": 85.27, "beta": 81.97, "gamma": 89.75}, "sites": [["C", "2i", 0.0084, 0.331, 0.4412], ["C", "2i", 0.0187, 0.1271, 0.6291], ["C", "2i", 0.0708, 0.9868, 0.2754], ["C", "2i", 0.0872, 0.7863, 0.4575], ["C", "2i", 0.1943, 0.6086, 0.1121], ["C", "2i", 0.2054, 0.4413, 0.0824], ["C", "2i", 0.2422, 0.7379, 0.0162], ["C", "2i", 0.2655, 0.4049, 0.9569], ["C", "2i", 0.2677, 0.0152, 0.2663], ["C", "2i", 0.2859, 0.813, 0.448], ["C", "2i", 0.2974, 0.6081, 0.627], ["C", "2i", 0.3013, 0.6989, 0.8915], ["C", "2i", 0.3153, 0.5317, 0.8586], ["C", "2i", 0.3738, 0.9299, 0.351], ["C", "2i", 0.3843, 0.4953, 0.7221], ["C", "2i", 0.3899, 0.7185, 0.5362], ["H", "2i", -0.0101, 0.053, 0.207], ["H", "2i", 0.1709, 0.1514, 0.6194], ["H", "2i", 0.1464, 0.6362, 0.21], ["H", "2i", 0.1658, 0.3402, 0.1564], ["H", "2i", 0.2332, 0.8687, 0.0388], ["H", "2i", 0.3381, 0.7997, 0.8161], ["H", "2i", 0.338, 0.1038, 0.1909], ["H", "2i", 0.3498, 0.3641, 0.7088], ["H", "2i", 0.4566, 0.2693, 0.4697], ["H", "2i", 0.4604, 0.4907, 0.2986], ["H", "2i", 0.5263, 0.9522, 0.3431], ["O", "2i", 0.1036, 0.5875, 0.6406], ["O", "2i", 0.1779, 0.3646, 0.4213], ["Cl", "2i", 0.2759, 0.1918, 0.925]], "relaxed_in": "r²SCAN+rVV10", "starting_structure": "a measured one from the Crystallography Open Database"}, "ground_state": {"method": "r²SCAN+rVV10", "program": "our DFT code", "energy_above_hull_meV_per_atom": 205, "magnetic_order": "none"}, "notes_on_the_results": {"notes": ["The remaining notes are on the crystal's structure and ground state.", "Its volume ends 7% smaller than in the measured structure from which it began. The calculation leaves out thermal and zero-point expansion."]}, "run_times": {"this_property": ["Our DFT code, r²SCAN+rVV10 single point with density of states (60 atoms, 48 k-points, 336-point k-mesh for the density of states): 2.0 min on 16 vCPUs (AMD EPYC)."]}}